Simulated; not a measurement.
{"formula": "Te6O11Cl2", "space_group": "Cmcm", "property": "band gap", "method": {"name": "HSE06, without phonons or spin–orbit coupling, but for the values that name the coupling", "program": "dft", "known_error": "In our tests on crystals other than halides to which it gave 4 to 6 eV, HSE06 missed 14 measured band gaps by 0.4 eV on average, nearly always too narrow, and 28 edges of absorption by as much, either way."}, "notes": ["The change that spin–orbit coupling makes to the gap is from HSE06 made self-consistent with it.", "HSE06's band edges weren't searched for again with the coupling, so its gap with that may really be narrower.", "Coordinates of k are in the reciprocal axes of the conventional cell."], "caution": "The crystal's structure or ground state is in some doubt; see the notes after the results.", "values": {"band_gap_eV": 4.14, "gap_type": "indirect", "valence_top_at": "Γ", "conduction_bottom_at": "zone-boundary point k = (0.5, 0.5, 0)", "least_direct_gap_eV": 4.2, "least_direct_gap_at": "Γ", "band_gap_with_spin_orbit_eV": 4.03, "least_direct_gap_with_spin_orbit_eV": 4.11}, "structure": {"cell": {"a": 11.728, "b": 6.833, "c": 15.199}, "sites": [["Te", "8f", 0, 0.0804, 0.139], ["Te", "16h", 0.1573, 0.3679, 0.5882], ["Cl", "8g", 0.1649, 0.3038, 0.25], ["O", "4c", 0, 0.9371, 0.25], ["O", "8f", 0, 0.4214, 0.6152], ["O", "16h", 0.1203, 0.0765, 0.5936], ["O", "16h", 0.1517, 0.3351, 0.0366]], "relaxed_in": "r²SCAN+rVV10", "starting_structure": "a calculated one from the Materials Project"}, "ground_state": {"method": "r²SCAN+rVV10", "program": "dft", "energy_above_hull_meV_per_atom": 0, "band_gap_eV": 3.49, "band_gap_with_spin_orbit_eV": 3.38, "magnetic_order": "none"}, "notes_on_the_results": {"notes": ["The remaining notes are on the crystal's structure and ground state.", "The ground state's band edges weren't searched for again with spin–orbit coupling, so its gap with that may be too wide."]}, "run_times": {"this_property": ["HSE06 single point with band energies, 2 runs (38 atoms, 12 k-points): 44 s (bands at 6 k-points) and 49 s (bands at 1 k-point) on 16 vCPUs (Intel Xeon).", "HSE06+SOC single point with band energies (38 atoms, 12 k-points, bands at 1 k-point): 5.7 min on 32 vCPUs (Intel Xeon).", "Together these used 3.4 vCPU-hours."]}}